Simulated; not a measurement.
{"formula": "RbPbI2F", "space_group": "P4/mmm", "property": "refractive index and optical absorption", "method": {"name": "r²SCAN+rVV10 by independent particles, moved to HSE06's gap, without excitons, local fields, phonons or spin–orbit coupling", "program": "dft", "known_error": "In our test on PbTe, whose gap spin–orbit coupling nearly closes, this method falsely made it a solar cell of 28% efficiency."}, "notes": ["If p, d or f levels of Pb and I form a band edge, spin–orbit coupling mixes them, which can shrink the spread between polarisations.", "The onsets share the error of HSE06's gap. In our tests on ten halides of Tl or Pb, HSE06 without spin–orbit coupling missed the measured gap by 0.3 eV on average, either way.", "In our tests on five halides of Tl or Pb, HSE06's gap with the coupling was 0.4 to 1.0 eV narrower than the measured one.", "The remaining notes are on the crystal's structure and ground state.", "Without spin–orbit coupling, the gap in r²SCAN+rVV10 of a compound of Pb, Bi or Po can be far wider than the real one, as it is in PbTe and Bi₂Te₃.", "With spin–orbit coupling a gap in r²SCAN+rVV10 is usually too narrow, so it needn't be nearer the real one than the gap without."], "caution": "Some of these results are doubtful; see the notes after them.", "structure": {"cell": {"a": 6.394, "c": 4.671}, "sites": [["Rb", "1a", 0, 0, 0], ["Pb", "1d", 0.5, 0.5, 0.5], ["I", "2e", 0, 0.5, 0.5], ["F", "1c", 0.5, 0.5, 0]], "relaxed_in": "r²SCAN+rVV10", "starting_structure": "a calculated one from the Alexandria database"}, "values": {"refractive_index_at_long_wavelengths": 2.14, "electronic_permittivity": 4.57, "refractive_index_at_589_nm": 2.47, "refractive_index_at_589_nm_by_polarisation": {"across c": 2.73, "along c": 1.85}, "birefringence_at_long_wavelengths": 0.492, "birefringence_at_589_nm": 0.879, "abbe_number": null, "onset_of_direct_absorption_at_1_per_μm_eV": 2.14, "onset_above_band_gap_eV": 0.02, "onset_of_direct_absorption_at_10_per_μm_eV": 2.82, "direct_absorption_at_589_nm_per_μm": 0, "efficiency_of_an_ideal_solar_cell_0.5_μm_thick_by_direct_absorption_percent": 19.4}, "ground_state": {"method": "r²SCAN+rVV10", "program": "dft", "energy_above_hull_meV_per_atom": 101, "magnetic_order": "none"}, "notes_on_the_results": {"notes": ["Spin–orbit coupling takes much of HSE06's gap, so this spectrum, which lacks it, may be far from the real one.", "Every transition is moved up by 0.31 eV, which makes the least direct gap 2.12 eV, as in HSE06. That is also its band gap.", "The transition across r²SCAN+rVV10's least direct gap, at A, is allowed: its Kane energy 2|p|²/m is 8.57 eV, as a mean over polarisations (13 across c and 0.00 along c). That is summed over the 2 transitions within about 0.03 eV of the lowest.", "Some polarisation reaches 1 per μm at 2.13 eV, and at 3.22 eV all of them do, a spread of 1.09 eV. By axis, it is first reached at 2.13 eV across c and 3.22 eV along c.", "Up to 9 eV, the mean ε₂, smoothed by 0.1 eV, has peaks of 4.9 at 4.1 eV and 5.3 at 7.5 eV.", "The mean index rises by 0.2111 from 656 to 486 nm, for an Abbe number of 7.0, which doesn't count, since the crystal absorbs at or near those wavelengths.", "Sunlight (AM1.5G) offers 12.1 mA/cm² above the band gap of 2.12 eV, of which a film 500 nm thick on a mirror, with no reflection at its front, absorbs 11.6. With only the radiative loss of a perfect absorber with that gap, a film's efficiency would be 19.4%.", "Spin–orbit coupling, which is left out, narrows the least direct gap by 1.07 eV, and may move the onsets by as much. The absorption at 589 nm could then be much stronger. A solar cell's efficiency could be far from this one."]}, "run_times": {"this_property": ["HSE06 single point with band energies (5 atoms, 54 k-points, bands at 2 k-points): 11 s on 16 vCPUs (Intel Xeon).", "r²SCAN+rVV10 single point with independent-particle optics (5 atoms, 90 k-points, 45-point k-mesh for the optics, 65 bands, k·p interpolation between the k-points): 30 s on 4 vCPUs (Intel Xeon).", "r²SCAN+rVV10 single point with independent-particle optics (5 atoms, 90 k-points, 1 k-point for the optics, 12 empty bands): 15 s on 4 vCPUs (Intel Xeon).", "Together these used 5.9 vCPU-minutes."]}}